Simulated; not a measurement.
{"formula": "C14H38N8NiO12", "space_group": "P-1", "property": "effective masses", "method": {"name": "r²SCAN+rVV10 without spin–orbit coupling or phonons, as the bare bands' conductivity masses, averaged over each edge's carriers at 300 K", "program": "The DFT code and BoltzTraP2 26.3.1"}, "notes": ["A carrier's mass is the harmonic mean over directions.", "The distance to the next band is the least at one k-point, among the states within 0.1 eV of the edge.", "A density-of-states mass is that of one band with both spins which would hold as many carriers.", "The moments are held in their order, which a real crystal may have lost at 300 K. Another order, even of nearly the same energy, can halve or double a heavy mass.", "Values are capped at 50 mₑ. A heavier mass is only rough, and the interpolation's noise can make it far too light.", "Coordinates of k are in the reciprocal axes of the conventional cell.", "The remaining notes are on the crystal's structure and ground state.", "Without a U, the gap in r²SCAN+rVV10 of a compound with moments on an open d shell can be several times too narrow.", "r²SCAN+rVV10 can choose the wrong magnetic order, or give one to a crystal that really has none."], "caution": "Some of these results are doubtful; see the notes after them.", "values": {"electron_mass_mₑ": 14, "electron_masses_by_direction_mₑ": {"at 6° from the normal to the ac plane": 8.6, "along a": 11, "normal to the ab plane": "over 50"}, "electron_density_of_states_mass_mₑ": 8.2, "effective_density_of_conduction_states_at_300_K_per_cm3": 5.9e+20, "conduction_bottom_at": "zone-boundary point k = (0, 0.5, 0.5)", "distance_to_the_next_conduction_band_of_its_spin_eV": 0.07, "distance_to_the_conduction_bottom_of_the_other_spin_eV": 0.01, "hole_mass_mₑ": 19, "hole_masses_by_direction_mₑ": {"along a": 6.4, "at 7° from the normal to the ab plane": "over 50", "normal to the ac plane": "over 50"}, "hole_density_of_states_mass_mₑ": 7.5, "effective_density_of_valence_states_at_300_K_per_cm3": 5.1e+20, "valence_top_at": "zone-boundary point k = (0, 0, 0.5)", "distance_to_the_next_valence_band_of_its_spin_eV": 0.88, "distance_to_the_valence_top_of_the_other_spin_eV": 1.04}, "structure": {"cell": {"a": 6.573, "b": 8.609, "c": 10.745, "alpha": 82.31, "beta": 80.18, "gamma": 76.98}, "sites": [["N", "2i", 0.0647, 0.7548, 0.0551], ["N", "2i", 0.1312, 0.0397, 0.1537], ["N", "2i", 0.2819, 0.9602, 0.8744], ["N", "2i", 0.311, 0.3749, 0.1722], ["H", "2i", -0.0013, 0.8721, 0.666], ["H", "2i", 0.0759, 0.7475, 0.8015], ["H", "2i", 0.142, 0.6433, 0.3311], ["H", "2i", 0.102, 0.5752, 0.6341], ["H", "2i", 0.1429, 0.2346, 0.5225], ["H", "2i", 0.1917, 0.7848, 0.3941], ["H", "2i", 0.1942, 0.9329, 0.1996], ["H", "2i", 0.2022, 0.0641, 0.6979], ["H", "2i", 0.2482, 0.1027, 0.1283], ["H", "2i", 0.246, 0.3037, 0.7353], ["H", "2i", 0.2752, 0.292, 0.3943], ["H", "2i", 0.3168, 0.4755, 0.5322], ["H", "2i", 0.3265, 1.0047, 0.4288], ["H", "2i", 0.3562, 0.0528, 0.8705], ["H", "2i", 0.3697, 0.873, 0.6918], ["H", "2i", 0.3817, 0.8601, 0.9069], ["H", "2i", 0.3532, 0.6263, 0.618], ["H", "2i", 0.4933, 0.8491, 0.4562], ["H", "2i", 0.4997, 0.3489, 0.7167], ["Ni", "1a", 0, 0, 0], ["C", "2i", 0.0421, 0.8716, 0.7601], ["C", "2i", 0.1561, 0.6227, 0.0591], ["C", "2i", 0.2353, 0.9446, 0.7477], ["C", "2i", 0.2648, 0.4612, 0.0645], ["C", "2i", 0.2717, 0.5279, 0.6223], ["C", "2i", 0.3319, 0.3791, 0.9485], ["C", "2i", 0.3313, 0.4006, 0.7274], ["O", "2i", 0.0783, 0.742, 0.37], ["O", "2i", 0.257, 0.4429, 0.2746], ["O", "2i", 0.2773, 0.2057, 0.4651], ["O", "2i", 0.2741, 0.474, 0.8465], ["O", "2i", 0.3694, 0.8915, 0.4132], ["O", "2i", 0.4299, 0.2409, 0.9457]], "relaxed_in": "r²SCAN+rVV10", "starting_structure": "a measured one from the Crystallography Open Database"}, "ground_state": {"method": "r²SCAN+rVV10", "program": "dft", "energy_above_hull_meV_per_atom": 184, "magnetic_order": "ferromagnetic", "kind_of_order_is_decided_in_this_method": false}, "notes_on_the_results": {"notes": ["Electrons, whose edge lies at the zone-boundary point k = (0, 0.5, 0.5): 8.56 mₑ at 6° from the normal to the ac plane, 11.0 along a and 2900 normal to the ab plane, with a harmonic mean of 14.4. Their density-of-states mass, that of one band with both spins which would hold as many carriers as all their valleys do, is 8.22 mₑ. At the edge's own wavevector, the next band of its spin lies 0.27 eV higher. Among the states within 0.1 eV of the edge, that vertical distance falls to about 0.07 eV. The other spin's edge lies about 0.01 eV higher.", "The valence band comes within 0.02 eV of its top at the zone-boundary point k = (0, 0.5, 0.5) too.", "Holes, whose edge lies at the zone-boundary point k = (0, 0, 0.5): 6.36 mₑ along a, 380 at 7° from the normal to the ab plane and 3400 normal to the ac plane, with a harmonic mean of 18.7. Their band comes within 0.02 eV of that edge at the zone-boundary point k = (0, 0.5, 0.5), where the gap counts as direct. Their density-of-states mass, that of one band with both spins which would hold as many carriers as all their valleys do, is 7.49 mₑ. At the edge's own wavevector, the next band of its spin lies 1.07 eV lower. Among the states within 0.1 eV of the edge, that vertical distance falls to about 0.88 eV. The other spin's edge lies about 1.04 eV lower.", "The gap of these bands, 1.43 eV, is well under HSE06's, 2.99, but HSE06 can overstate the gaps of such compounds, so either may be the nearer.", "The remaining notes are on the crystal's structure and ground state.", "Its volume ends 7% smaller than in the measured structure from which it began. The calculation leaves out thermal and zero-point expansion.", "The magnetic order is undecided, since the lowest states are too close to rank with confidence."], "on_the_method": {"known_error": "We have no test on magnets or on crystals of molecules or on bands as narrow as its electrons' and holes', whose masses depend strongly on the functional, and whose real carriers often hop as small polarons."}}, "run_times": {"this_property": ["r²SCAN+rVV10 single point with band energies, 4 runs (73 atoms, 72 k-points, spin-polarised): from 86 s (bands at 51 k-points) to 5.7 min (bands at 243 k-points) on 16 vCPUs (Intel Xeon), summing to 15 min.", "BoltzTraP2, band interpolation and Boltzmann transport (73 atoms, 5 bands, 258 irreducible k-points): 3 s on 4 vCPUs (AMD EPYC).", "Together these used 3.9 vCPU-hours."]}}